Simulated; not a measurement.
{"series": "Hf0.5Zr0.5O2 with n Ti on cation sites, in a cell of 32 formula units, as a (001) film at -2% strain", "what_changes": "the number n", "about": "These values are gathered from the members' own records, and the series may have further members that aren't given here. A pair of members is compared in the methods that have both. The methods disagree on it if two put it in opposite orders, each by more than any stated margin, and it's otherwise too close to tell if one is within that margin. Signs are counted likewise. A percentage is null where the mean size is within the margin. Agreement between methods doesn't show that they're right.", "quantities": [{"quantity": "the monoclinic (P2₁/c) phase's energy over that of the polar phase in the film's named orientation, in meV per formula unit", "methods_and_checks": ["DFT, from structures that the learned potential PET-MAD proposed. Each semilocal functional has its own relaxations, and any other method is a single point on those of r²SCAN+rVV10. A film is a bulk cell, strained from its own composition's stress-free polar phase. This phase takes its lowest orientation on that plane in r²SCAN+rVV10, while the polar one that it's set against isn't turned. The other methods mostly keep that orientation, which needn't be their lowest. The nearest checks against measurements follow, for r²SCAN+rVV10. The tetragonal phase's energy over the monoclinic's at 0 K, against the heats of that change in hot HfO2 and ZrO2: 28% too high on 2 values (mark 30%); the change is 98% off. This missed our marks. Whether the dopants with which one lab found a high remanent polarisation (Y, La, Sr, Ba, Nd, Sm and Er) favour polar over monoclinic HfO2, at 6.25%, more than those with a low one (Al, Ga, In, Mg, Co and Ni): 42 of 42 pairs go the right way. This met our marks. The order within either group wasn't tested. Which way HfO2's phases move with more Y, Sr, Ba, Mg or Ce, against experiment: 5 of 6 go the right way. This met our marks. The wrong one is Mg's."], "members": [{"member": "n = 0 (Hf16Zr16O64)", "r²SCAN+rVV10": -31.1, "r²SCAN": -46.6, "PBEsol": -46.8, "LDA": -34.3, "HSE06": -52.9}, {"member": "n = 2 (Hf15Zr15Ti2O64)", "r²SCAN+rVV10": -35.7, "r²SCAN": -50.6, "PBEsol": -51.4, "LDA": -39.2, "HSE06": -58.0}, {"member": "n = 4 (Hf14Zr14Ti4O64)", "r²SCAN+rVV10": -38.6, "r²SCAN": -52.2, "PBEsol": -54.3, "LDA": -42.7, "HSE06": -60.6}], "agreement": {"margin": 2.0, "all methods": {"on_each_member's_sign": {"agree": 3, "disagree": 0}, "on_each_pair's_order": {"agree": 2, "disagree": 0, "too_close_to_tell": 1}}, "r²SCAN against r²SCAN+rVV10": {"on_each_member's_sign": {"agree": 3, "disagree": 0}, "on_each_pair's_order": {"agree": 2, "disagree": 0, "too_close_to_tell": 1}, "mean_difference": -14.7, "mean_absolute_difference_as_percent_of_the_mean_size": 41.7, "mean_absolute_difference_in_changes_between_members_as_percent_of_their_mean_size": 25.3}, "PBEsol against r²SCAN+rVV10": {"on_each_member's_sign": {"agree": 3, "disagree": 0}, "on_each_pair's_order": {"agree": 3, "disagree": 0}, "mean_difference": -15.7, "mean_absolute_difference_as_percent_of_the_mean_size": 44.7, "mean_absolute_difference_in_changes_between_members_as_percent_of_their_mean_size": 0.0}, "LDA against r²SCAN+rVV10": {"on_each_member's_sign": {"agree": 3, "disagree": 0}, "on_each_pair's_order": {"agree": 3, "disagree": 0}, "mean_difference": -3.6, "mean_absolute_difference_as_percent_of_the_mean_size": 10.2, "mean_absolute_difference_in_changes_between_members_as_percent_of_their_mean_size": 12.0}, "HSE06 against r²SCAN+rVV10": {"on_each_member's_sign": {"agree": 3, "disagree": 0}, "on_each_pair's_order": {"agree": 3, "disagree": 0}, "mean_difference": -22.0, "mean_absolute_difference_as_percent_of_the_mean_size": 62.7, "mean_absolute_difference_in_changes_between_members_as_percent_of_their_mean_size": 6.7}}}, {"quantity": "the tetragonal (P4₂/nmc) phase's energy over that of the polar phase in the film's named orientation, in meV per formula unit", "methods_and_checks": ["DFT, from structures that the learned potential PET-MAD proposed. Each semilocal functional has its own relaxations, and any other method is a single point on those of r²SCAN+rVV10. A film is a bulk cell, strained from its own composition's stress-free polar phase. This phase takes its lowest orientation on that plane in r²SCAN+rVV10, while the polar one that it's set against isn't turned. The other methods mostly keep that orientation, which needn't be their lowest. The nearest checks against measurements follow, for r²SCAN+rVV10. The tetragonal phase's energy over the monoclinic's at 0 K, against the heats of that change in hot HfO2 and ZrO2: 28% too high on 2 values (mark 30%); the change is 98% off. This missed our marks. Whether the dopants with which one lab found a high remanent polarisation (Y, La, Sr, Ba, Nd, Sm and Er) favour polar over monoclinic HfO2, at 6.25%, more than those with a low one (Al, Ga, In, Mg, Co and Ni): 42 of 42 pairs go the right way. This met our marks. The order within either group wasn't tested. Which way HfO2's phases move with more Y, Sr, Ba, Mg or Ce, against experiment: 5 of 6 go the right way. This met our marks. The wrong one is Mg's."], "members": [{"member": "n = 0 (Hf16Zr16O64)", "r²SCAN+rVV10": 46.1, "r²SCAN": 49.9, "PBEsol": 42.4, "LDA": 29.5, "HSE06": 43.1}, {"member": "n = 2 (Hf15Zr15Ti2O64)", "note": "Its own record lists a doubt. Of the Hf and Zr that could have eight bonds in the tetragonal cell, fewer keep them in r²SCAN (33%) than in r²SCAN+rVV10 (100%). So that cell has distorted there, and part of the difference between the functionals is one of structure.", "r²SCAN+rVV10": 43.3, "PBEsol": 39.5, "LDA": 28.0, "HSE06": 37.6}, {"member": "n = 4 (Hf14Zr14Ti4O64)", "note": "Its own record lists a doubt. The cell that is listed as tetragonal is so only on average. It has distorted with the cell's own period, and only 32% of the Hf and Zr that could have eight bonds keep them. An undistorted tetragonal phase would lie higher.", "r²SCAN+rVV10": 11.2, "r²SCAN": 7.9, "PBEsol": 8.9, "LDA": 11.6, "HSE06": -8.2}]}, {"quantity": "the best-oriented polar phase's energy over that of the polar phase in the film's named orientation, in meV per formula unit", "methods_and_checks": ["DFT, from structures that the learned potential PET-MAD proposed. Each semilocal functional has its own relaxations, and any other method is a single point on those of r²SCAN+rVV10. A film is a bulk cell, strained from its own composition's stress-free polar phase. This phase takes its lowest orientation on that plane in r²SCAN+rVV10, while the polar one that it's set against isn't turned. The other methods mostly keep that orientation, which needn't be their lowest. The nearest checks against measurements follow, for r²SCAN+rVV10. The tetragonal phase's energy over the monoclinic's at 0 K, against the heats of that change in hot HfO2 and ZrO2: 28% too high on 2 values (mark 30%); the change is 98% off. This missed our marks. Whether the dopants with which one lab found a high remanent polarisation (Y, La, Sr, Ba, Nd, Sm and Er) favour polar over monoclinic HfO2, at 6.25%, more than those with a low one (Al, Ga, In, Mg, Co and Ni): 42 of 42 pairs go the right way. This met our marks. The order within either group wasn't tested. Which way HfO2's phases move with more Y, Sr, Ba, Mg or Ce, against experiment: 5 of 6 go the right way. This met our marks. The wrong one is Mg's."], "members": [{"member": "n = 0 (Hf16Zr16O64)", "r²SCAN+rVV10": -23.7, "r²SCAN": -22.2, "PBEsol": -22.6, "LDA": -24.2, "HSE06": -27.1}, {"member": "n = 2 (Hf15Zr15Ti2O64)", "r²SCAN+rVV10": -20.4, "r²SCAN": -16.6, "PBEsol": -19.8, "LDA": -22.6, "HSE06": -24.9}, {"member": "n = 4 (Hf14Zr14Ti4O64)", "r²SCAN+rVV10": -17.1, "r²SCAN": -10.8, "PBEsol": -17.0, "LDA": -21.7, "HSE06": -23.8}], "agreement": {"margin": 2.0, "all methods": {"on_each_member's_sign": {"agree": 3, "disagree": 0}, "on_each_pair's_order": {"agree": 1, "disagree": 0, "too_close_to_tell": 2}}, "r²SCAN against r²SCAN+rVV10": {"on_each_member's_sign": {"agree": 3, "disagree": 0}, "on_each_pair's_order": {"agree": 3, "disagree": 0}, "mean_difference": 3.87, "mean_absolute_difference_as_percent_of_the_mean_size": 19.0, "mean_absolute_difference_in_changes_between_members_as_percent_of_their_mean_size": 72.7}, "PBEsol against r²SCAN+rVV10": {"on_each_member's_sign": {"agree": 3, "disagree": 0}, "on_each_pair's_order": {"agree": 3, "disagree": 0}, "mean_difference": 0.6, "mean_absolute_difference_as_percent_of_the_mean_size": 2.9, "mean_absolute_difference_in_changes_between_members_as_percent_of_their_mean_size": 15.2}, "LDA against r²SCAN+rVV10": {"on_each_member's_sign": {"agree": 3, "disagree": 0}, "on_each_pair's_order": {"agree": 1, "disagree": 0, "too_close_to_tell": 2}, "mean_difference": -2.43, "mean_absolute_difference_as_percent_of_the_mean_size": 11.9, "mean_absolute_difference_in_changes_between_members_as_percent_of_their_mean_size": 62.1}, "HSE06 against r²SCAN+rVV10": {"on_each_member's_sign": {"agree": 3, "disagree": 0}, "on_each_pair's_order": {"agree": 2, "disagree": 0, "too_close_to_tell": 1}, "mean_difference": -4.87, "mean_absolute_difference_as_percent_of_the_mean_size": 23.9, "mean_absolute_difference_in_changes_between_members_as_percent_of_their_mean_size": 50.0}}}, {"quantity": "the polar phase's gap, in eV", "methods_and_checks": ["DFT, from structures that the learned potential PET-MAD proposed. Each semilocal functional has its own relaxations, and any other method is a single point on those of r²SCAN+rVV10. A film is a bulk cell, strained from its own composition's stress-free polar phase. The gap counts a defect's level. The nearest checks against measurements follow. The HSE06 gap, against a film of Hf0.5Zr0.5O2: 6% too high on 1 value (mark 10%). This met our marks."], "members": [{"member": "n = 0 (Hf16Zr16O64)", "r²SCAN+rVV10": 4.58, "r²SCAN": 4.58, "PBEsol": 4.02, "LDA": 4.03, "HSE06": 5.72}, {"member": "n = 2 (Hf15Zr15Ti2O64)", "r²SCAN+rVV10": 3.45, "r²SCAN": 3.43, "PBEsol": 3.06, "LDA": 3.07, "HSE06": 4.74}, {"member": "n = 4 (Hf14Zr14Ti4O64)", "r²SCAN+rVV10": 3.39, "r²SCAN": 3.36, "PBEsol": 2.99, "LDA": 3.0, "HSE06": 4.67}], "agreement": {"margin": 0.03, "all methods": {"on_each_member's_sign": {"agree": 3, "disagree": 0}, "on_each_pair's_order": {"agree": 3, "disagree": 0}}, "r²SCAN against r²SCAN+rVV10": {"on_each_member's_sign": {"agree": 3, "disagree": 0}, "on_each_pair's_order": {"agree": 3, "disagree": 0}, "mean_difference": -0.0167, "mean_absolute_difference_as_percent_of_the_mean_size": 0.4, "mean_absolute_difference_in_changes_between_members_as_percent_of_their_mean_size": 2.5}, "PBEsol against r²SCAN+rVV10": {"on_each_member's_sign": {"agree": 3, "disagree": 0}, "on_each_pair's_order": {"agree": 3, "disagree": 0}, "mean_difference": -0.45, "mean_absolute_difference_as_percent_of_the_mean_size": 11.8, "mean_absolute_difference_in_changes_between_members_as_percent_of_their_mean_size": 14.3}, "LDA against r²SCAN+rVV10": {"on_each_member's_sign": {"agree": 3, "disagree": 0}, "on_each_pair's_order": {"agree": 3, "disagree": 0}, "mean_difference": -0.44, "mean_absolute_difference_as_percent_of_the_mean_size": 11.6, "mean_absolute_difference_in_changes_between_members_as_percent_of_their_mean_size": 14.3}, "HSE06 against r²SCAN+rVV10": {"on_each_member's_sign": {"agree": 3, "disagree": 0}, "on_each_pair's_order": {"agree": 3, "disagree": 0}, "mean_difference": 1.24, "mean_absolute_difference_as_percent_of_the_mean_size": 32.5, "mean_absolute_difference_in_changes_between_members_as_percent_of_their_mean_size": 12.6}}}, {"quantity": "the barrier to uniform reversal by the tetragonal structure, in meV per formula unit", "methods_and_checks": ["DFT, from structures that the learned potential PET-MAD proposed. Each semilocal functional has its own relaxations, and any other method is a single point on those of r²SCAN+rVV10. A film is a bulk cell, strained from its own composition's stress-free polar phase. A barrier is its top over the starting state, so it leaves out the larger climb from any lower structure on the way. Barriers have no measured values. The nearest checks against measurements follow, for r²SCAN+rVV10. The steepest slope of a uniform reversal's energy against its polarisation, on the route where it's least, against the coercive fields along c of (111) HfO2 films with Ce, Y or Zr: 7.7 times as large on 5 values (mark 50%). This missed our marks. Films switch by nuclei and moving walls."], "members": [{"member": "n = 0 (Hf16Zr16O64)", "r²SCAN+rVV10": 66.3, "r²SCAN": 65.6, "PBEsol": 61.2, "LDA": 57.0, "HSE06": 60.9}, {"member": "n = 2 (Hf15Zr15Ti2O64)", "note": "Its own record lists a doubt. In r²SCAN the band by the tetragonal structure settled on another way than in r²SCAN+rVV10, so its top (93.2 meV per formula unit) isn't counted as this route's barrier.", "r²SCAN+rVV10": 66.6, "PBEsol": 61.7, "LDA": 60.1, "HSE06": 58.7}, {"member": "n = 4 (Hf14Zr14Ti4O64)", "r²SCAN+rVV10": 74.6, "r²SCAN": 72.0, "PBEsol": 69.3, "LDA": 66.5, "HSE06": 67.8}], "agreement": {"margin": 2.0, "all methods": {"on_each_member's_sign": {"agree": 3, "disagree": 0}, "on_each_pair's_order": {"agree": 2, "disagree": 1}}, "PBEsol against r²SCAN+rVV10": {"on_each_member's_sign": {"agree": 3, "disagree": 0}, "on_each_pair's_order": {"agree": 2, "disagree": 0, "too_close_to_tell": 1}, "mean_difference": -5.1, "mean_absolute_difference_as_percent_of_the_mean_size": 7.4, "mean_absolute_difference_in_changes_between_members_as_percent_of_their_mean_size": 4.8}, "LDA against r²SCAN+rVV10": {"on_each_member's_sign": {"agree": 3, "disagree": 0}, "on_each_pair's_order": {"agree": 2, "disagree": 0, "too_close_to_tell": 1}, "mean_difference": -7.97, "mean_absolute_difference_as_percent_of_the_mean_size": 11.5, "mean_absolute_difference_in_changes_between_members_as_percent_of_their_mean_size": 33.7}, "HSE06 against r²SCAN+rVV10": {"on_each_member's_sign": {"agree": 3, "disagree": 0}, "on_each_pair's_order": {"agree": 2, "disagree": 0, "too_close_to_tell": 1}, "mean_difference": -6.7, "mean_absolute_difference_as_percent_of_the_mean_size": 9.7, "mean_absolute_difference_in_changes_between_members_as_percent_of_their_mean_size": 30.1}, "r²SCAN against r²SCAN+rVV10": {"on_each_member's_sign": {"agree": 2, "disagree": 0}, "on_each_pair's_order": {"agree": 1, "disagree": 0}, "mean_difference": -1.65, "mean_absolute_difference_as_percent_of_the_mean_size": 2.3, "mean_absolute_difference_in_changes_between_members_as_percent_of_their_mean_size": 22.9}}}, {"quantity": "the barrier to uniform reversal across the cation planes, in meV per formula unit", "methods_and_checks": ["DFT, from structures that the learned potential PET-MAD proposed. Each semilocal functional has its own relaxations, and any other method is a single point on those of r²SCAN+rVV10. A film is a bulk cell, strained from its own composition's stress-free polar phase. A barrier is its top over the starting state, so it leaves out the larger climb from any lower structure on the way. Barriers have no measured values. The nearest checks against measurements follow, for r²SCAN+rVV10. The steepest slope of a uniform reversal's energy against its polarisation, on the route where it's least, against the coercive fields along c of (111) HfO2 films with Ce, Y or Zr: 7.7 times as large on 5 values (mark 50%). This missed our marks. Films switch by nuclei and moving walls."], "members": [{"member": "n = 0 (Hf16Zr16O64)", "note": "Its own record lists a doubt. In LDA the band across the cation planes settled on another way than in r²SCAN+rVV10, so its top (129.6 meV per formula unit) isn't counted as this route's barrier.", "r²SCAN+rVV10": 143.3, "r²SCAN": 152.4, "PBEsol": 148.5, "HSE06": 170.1}, {"member": "n = 2 (Hf15Zr15Ti2O64)", "note": "Its own record lists a doubt. In LDA the band across the cation planes settled on another way than in r²SCAN+rVV10, so its top (115.3 meV per formula unit) isn't counted as this route's barrier.", "r²SCAN+rVV10": 117.0, "r²SCAN": 129.7, "PBEsol": 117.7, "HSE06": 140.5}, {"member": "n = 4 (Hf14Zr14Ti4O64)", "r²SCAN+rVV10": 102.8, "r²SCAN": 112.1, "PBEsol": 103.5, "LDA": 103.5, "HSE06": 122.2}], "agreement": {"margin": 2.0, "all methods": {"on_each_member's_sign": {"agree": 3, "disagree": 0}, "on_each_pair's_order": {"agree": 3, "disagree": 0}}, "r²SCAN against r²SCAN+rVV10": {"on_each_member's_sign": {"agree": 3, "disagree": 0}, "on_each_pair's_order": {"agree": 3, "disagree": 0}, "mean_difference": 10.4, "mean_absolute_difference_as_percent_of_the_mean_size": 8.6, "mean_absolute_difference_in_changes_between_members_as_percent_of_their_mean_size": 8.9}, "PBEsol against r²SCAN+rVV10": {"on_each_member's_sign": {"agree": 3, "disagree": 0}, "on_each_pair's_order": {"agree": 3, "disagree": 0}, "mean_difference": 2.2, "mean_absolute_difference_as_percent_of_the_mean_size": 1.8, "mean_absolute_difference_in_changes_between_members_as_percent_of_their_mean_size": 11.1}, "HSE06 against r²SCAN+rVV10": {"on_each_member's_sign": {"agree": 3, "disagree": 0}, "on_each_pair's_order": {"agree": 3, "disagree": 0}, "mean_difference": 23.2, "mean_absolute_difference_as_percent_of_the_mean_size": 19.2, "mean_absolute_difference_in_changes_between_members_as_percent_of_their_mean_size": 18.3}}}, {"quantity": "the barrier on the lowest free path found, in meV per formula unit", "methods_and_checks": ["DFT, from structures that the learned potential PET-MAD proposed. Each semilocal functional has its own relaxations, and any other method is a single point on those of r²SCAN+rVV10. A film is a bulk cell, strained from its own composition's stress-free polar phase. A barrier is its top over the starting state, so it leaves out the larger climb from any lower structure on the way. On a free path the rows of atoms needn't reverse in step, so its barrier depends on the cell's size. The main method is r²SCAN+rVV10. The other methods have only the saddle that is highest in the main one. Barriers have no measured values. The nearest checks against measurements follow, for r²SCAN+rVV10. The steepest slope of a uniform reversal's energy against its polarisation, on the route where it's least, against the coercive fields along c of (111) HfO2 films with Ce, Y or Zr: 7.7 times as large on 5 values (mark 50%). This missed our marks. Films switch by nuclei and moving walls."], "members": [{"member": "n = 0 (Hf16Zr16O64)", "note": "Its own record lists a doubt. In PET-MAD the free path passes through a structure 44 meV per formula unit below both polar states. The barrier that is given counts from the start, and the climb out of that structure is larger.", "r²SCAN+rVV10": 30.4, "r²SCAN": 30.1, "PBEsol": 28.1, "LDA": 31.6, "HSE06": 33.0}, {"member": "n = 2 (Hf15Zr15Ti2O64)", "note": "Its own record lists a doubt. In PET-MAD the free path passes through a structure 50 meV per formula unit below both polar states. The barrier that is given counts from the start, and the climb out of that structure is larger.", "r²SCAN+rVV10": 30.1, "r²SCAN": 30.5, "PBEsol": 27.4, "LDA": 30.5, "HSE06": 32.9}, {"member": "n = 4 (Hf14Zr14Ti4O64)", "note": "Its own record lists a doubt. In PET-MAD the free path passes through a structure 56 meV per formula unit below both polar states. The barrier that is given counts from the start, and the climb out of that structure is larger.", "r²SCAN+rVV10": 22.7, "r²SCAN": 23.4, "PBEsol": 20.1, "LDA": 22.9, "HSE06": 25.0}], "agreement": {"margin": 2.0, "all methods": {"on_each_member's_sign": {"agree": 3, "disagree": 0}, "on_each_pair's_order": {"agree": 2, "disagree": 0, "too_close_to_tell": 1}}, "r²SCAN against r²SCAN+rVV10": {"on_each_member's_sign": {"agree": 3, "disagree": 0}, "on_each_pair's_order": {"agree": 2, "disagree": 0, "too_close_to_tell": 1}, "mean_difference": 0.267, "mean_absolute_difference_as_percent_of_the_mean_size": 1.7, "mean_absolute_difference_in_changes_between_members_as_percent_of_their_mean_size": 13.0}, "PBEsol against r²SCAN+rVV10": {"on_each_member's_sign": {"agree": 3, "disagree": 0}, "on_each_pair's_order": {"agree": 2, "disagree": 0, "too_close_to_tell": 1}, "mean_difference": -2.53, "mean_absolute_difference_as_percent_of_the_mean_size": 9.1, "mean_absolute_difference_in_changes_between_members_as_percent_of_their_mean_size": 5.2}, "LDA against r²SCAN+rVV10": {"on_each_member's_sign": {"agree": 3, "disagree": 0}, "on_each_pair's_order": {"agree": 2, "disagree": 0, "too_close_to_tell": 1}, "mean_difference": 0.6, "mean_absolute_difference_as_percent_of_the_mean_size": 2.2, "mean_absolute_difference_in_changes_between_members_as_percent_of_their_mean_size": 13.0}, "HSE06 against r²SCAN+rVV10": {"on_each_member's_sign": {"agree": 3, "disagree": 0}, "on_each_pair's_order": {"agree": 2, "disagree": 0, "too_close_to_tell": 1}, "mean_difference": 2.57, "mean_absolute_difference_as_percent_of_the_mean_size": 9.3, "mean_absolute_difference_in_changes_between_members_as_percent_of_their_mean_size": 6.5}}}, {"quantity": "the polarisation that reverses by the tetragonal structure, in μC/cm²", "methods_and_checks": ["DFT, from structures that the learned potential PET-MAD proposed. Each semilocal functional has its own relaxations, and any other method is a single point on those of r²SCAN+rVV10. A film is a bulk cell, strained from its own composition's stress-free polar phase. The nearest checks against measurements follow, for r²SCAN+rVV10. The polarisation by the tetragonal route, against spontaneous ones inferred from Y-doped HfO2 films: 12% off on 3 values (mark 20%). This met our marks. That polarisation, against √3 times the remanent one of (111) HfO2 films with Ce, Y or Zr: 2.1 times as large on 5 values (mark 20%); the changes are 46% off; 2 of 2 go the right way. This missed our marks. A remanent value counts only the part of a film that is polar and switches."], "members": [{"member": "n = 0 (Hf16Zr16O64)", "r²SCAN+rVV10": 60.5, "r²SCAN": 58.9, "PBEsol": 60.7, "LDA": 62.1}, {"member": "n = 2 (Hf15Zr15Ti2O64)", "r²SCAN+rVV10": 61.5, "r²SCAN": 59.4, "PBEsol": 61.9, "LDA": 63.4}, {"member": "n = 4 (Hf14Zr14Ti4O64)", "r²SCAN+rVV10": 62.7, "r²SCAN": 60.1, "PBEsol": 63.2, "LDA": 65.0}], "agreement": {"margin": 0.3, "all methods": {"on_each_member's_sign": {"agree": 3, "disagree": 0}, "on_each_pair's_order": {"agree": 3, "disagree": 0}}, "r²SCAN against r²SCAN+rVV10": {"on_each_member's_sign": {"agree": 3, "disagree": 0}, "on_each_pair's_order": {"agree": 3, "disagree": 0}, "mean_difference": -2.1, "mean_absolute_difference_as_percent_of_the_mean_size": 3.4, "mean_absolute_difference_in_changes_between_members_as_percent_of_their_mean_size": 45.5}, "PBEsol against r²SCAN+rVV10": {"on_each_member's_sign": {"agree": 3, "disagree": 0}, "on_each_pair's_order": {"agree": 3, "disagree": 0}, "mean_difference": 0.367, "mean_absolute_difference_as_percent_of_the_mean_size": 0.6, "mean_absolute_difference_in_changes_between_members_as_percent_of_their_mean_size": 13.6}, "LDA against r²SCAN+rVV10": {"on_each_member's_sign": {"agree": 3, "disagree": 0}, "on_each_pair's_order": {"agree": 3, "disagree": 0}, "mean_difference": 1.93, "mean_absolute_difference_as_percent_of_the_mean_size": 3.1, "mean_absolute_difference_in_changes_between_members_as_percent_of_their_mean_size": 31.8}}}, {"quantity": "the polarisation that reverses across the cation planes, in μC/cm²", "methods_and_checks": ["DFT, from structures that the learned potential PET-MAD proposed. Each semilocal functional has its own relaxations, and any other method is a single point on those of r²SCAN+rVV10. A film is a bulk cell, strained from its own composition's stress-free polar phase. The nearest checks against measurements follow, for r²SCAN+rVV10. The polarisation by the tetragonal route, against spontaneous ones inferred from Y-doped HfO2 films: 12% off on 3 values (mark 20%). This met our marks. That polarisation, against √3 times the remanent one of (111) HfO2 films with Ce, Y or Zr: 2.1 times as large on 5 values (mark 20%); the changes are 46% off; 2 of 2 go the right way. This missed our marks. A remanent value counts only the part of a film that is polar and switches."], "members": [{"member": "n = 0 (Hf16Zr16O64)", "r²SCAN+rVV10": 65.6, "r²SCAN": 66.6, "PBEsol": 65.7, "LDA": 66.3}, {"member": "n = 2 (Hf15Zr15Ti2O64)", "r²SCAN+rVV10": 65.4, "r²SCAN": 66.7, "PBEsol": 65.4, "LDA": 66.0}, {"member": "n = 4 (Hf14Zr14Ti4O64)", "r²SCAN+rVV10": 65.3, "r²SCAN": 67.0, "PBEsol": 65.1, "LDA": 65.6}], "agreement": {"margin": 0.3, "all methods": {"on_each_member's_sign": {"agree": 3, "disagree": 0}, "on_each_pair's_order": {"agree": 0, "disagree": 1, "too_close_to_tell": 2}}, "r²SCAN against r²SCAN+rVV10": {"on_each_member's_sign": {"agree": 3, "disagree": 0}, "on_each_pair's_order": {"agree": 0, "disagree": 0, "too_close_to_tell": 3}, "mean_difference": 1.33, "mean_absolute_difference_as_percent_of_the_mean_size": 2.0, "mean_absolute_difference_in_changes_between_members_as_percent_of_their_mean_size": null}, "PBEsol against r²SCAN+rVV10": {"on_each_member's_sign": {"agree": 3, "disagree": 0}, "on_each_pair's_order": {"agree": 0, "disagree": 0, "too_close_to_tell": 3}, "mean_difference": -0.0333, "mean_absolute_difference_as_percent_of_the_mean_size": 0.2, "mean_absolute_difference_in_changes_between_members_as_percent_of_their_mean_size": null}, "LDA against r²SCAN+rVV10": {"on_each_member's_sign": {"agree": 3, "disagree": 0}, "on_each_pair's_order": {"agree": 0, "disagree": 0, "too_close_to_tell": 3}, "mean_difference": 0.533, "mean_absolute_difference_as_percent_of_the_mean_size": 0.8, "mean_absolute_difference_in_changes_between_members_as_percent_of_their_mean_size": null}}}]}